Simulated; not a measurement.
{"formula": "LaY3(BO3)4", "space_group": "R32", "property": "band gap", "method": {"name": "HSE06, without phonons or spin–orbit coupling, but for the values that name the coupling", "program": "dft"}, "values": {"band_gap_eV": 6.45, "gap_type": "direct", "valence_top_at": "Γ", "conduction_bottom_at": "Γ", "least_direct_gap_eV": 6.45, "band_gap_with_spin_orbit_eV": 6.38}, "structure": {"cell": {"a": 10.147, "c": 8.536}, "sites": [["La", "3a", 0, 0, 0], ["Y", "9d", 0.5375, 0, 0], ["B", "3b", 0, 0, 0.5], ["B", "9e", 0.4609, 0, 0.5], ["O", "9e", 0.5962, 0, 0.5], ["O", "9e", 0.8646, 0, 0.5], ["O", "18f", 0.0061, 0.2018, 0.1731]], "relaxed_in": "r²SCAN", "starting_structure": "a calculated one from the Alexandria database"}, "ground_state": {"method": "r²SCAN", "program": "dft", "energy_above_hull_meV_per_atom": 45, "band_gap_eV": 4.78, "magnetic_order": "none"}, "notes_on_the_results": {"notes": ["The gap with spin–orbit coupling is HSE06's, less the 0.07 eV that the coupling takes from the gap in r²SCAN on this structure."], "on_the_method": {"known_error": "In our tests on 19 crystals other than halides to which it gave over 6 eV, HSE06 missed the measured gap, mostly an edge of absorption, by 0.65 eV on average, and was usually too narrow."}}, "run_times": {"this_property": ["HSE06 single point with band energies (20 atoms, 3×3×3 k-mesh, bands at 3 k-points): 22 s on 16 vCPUs (AMD EPYC).", "r²SCAN+SOC single point with band energies (20 atoms, 54 k-points, with a search for the band edges over many further k-points): 35 s on 16 vCPUs (AMD EPYC).", "Together these used 15 vCPU-minutes.", "Of these, the runs added for a study of the band edges with spin–orbit coupling (methods run: r²SCAN+SOC) used 9.3 vCPU-minutes.", "A calculation may also rest on runs that weren't added for it."]}}